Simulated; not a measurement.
{"formula": "CaGe2O5", "space_group": "Pbam", "property": "point defect", "of": {"defect": "F on O's site", "site": ["O", "4f", 0, 0.5, 0.2918]}, "method": {"name": "HSE06 supercell at one k-point, with the atoms held where r²SCAN left them after a search in PBEsol, and corrected for its size", "program": "VASP 6.6.1, with our DFT code for the band gap and the permittivities, and pydefect 0.10.1 for the correction", "known_error": "Twenty donors' levels were 0.13 eV from measured ones on average, but the eight deeper than 0.1 eV were 0.3 off and the worst 1.2."}, "notes": ["Only the nearest neighbours are listed, so longer bonds may be left out.", "The remaining notes are on the crystal's structure and ground state.", "The measured crystal that matches it was made under high pressure, and may be only metastable at normal pressure.", "The gap in r²SCAN is typically 20 to 30% too narrow, by our tests."], "caution": "Some of these results are doubtful; see the notes after them.", "values": {"host_band_gap_eV": 4.88, "stable_charges": [1, 0], "further_charges_may_be_stable": true, "transition_levels": [{"charges": "+1/0", "above_valence_band_eV": null, "below_conduction_band_eV": null}]}, "structure": {"cell": {"a": 7.314, "b": 8.294, "c": 5.722}, "sites": [["Ca", "4g", 0.1352, 0.3337, 0], ["Ge", "4e", 0, 0, 0.2466], ["Ge", "4h", 0.1086, 0.6458, 0.5], ["O", "4f", 0, 0.5, 0.2918], ["O", "4g", 0.1573, 0.0552, 0], ["O", "4h", 0.1567, 0.0719, 0.5], ["O", "8i", 0.1057, 0.7926, 0.2602]], "relaxed_in": "r²SCAN", "starting_structure": "a measured one from the Crystallography Open Database"}, "ground_state": {"method": "r²SCAN", "program": "our DFT code", "energy_above_hull_meV_per_atom": 0, "magnetic_order": "none"}, "notes_on_the_results": {"notes": ["Charges from +1 to −1 were calculated, in a supercell of 128 atoms whose images lie 11.4 Å apart. There, at one mean-value k-point, away from Γ, VASP relaxed ten defect structures with PBEsol, and then, with r²SCAN, the best at each charge that the defect held. A relaxation stops, often at its first step in the second functional, once it is predicted to gain under 4 meV more in the first or 8 meV in the second, and that gain is counted. One that runs out of steps may have up to 50 meV left. The size correction (after Kumagai and Oba) uses a static permittivity of 9.2 to 10.8 by axis. Of three sites it is on the one that is lowest at a charge of +1, by 0.12 and 0.77 eV in PBEsol. Its other charges were started only there, and on another site its levels may differ. Of the four sites that O has, only three were calculated.", "VASP then ran HSE06 on two of the defect's structures and on the perfect cell, with the atoms held. Those are the states that were stable in r²SCAN or might become so, and the hybrid hasn't tested any other charge. The valence-band top is the perfect cell's highest level, moved by r²SCAN's step from its k-point to the true top, and the gap of 4.9 eV is HSE06's by our DFT code.", "As the Fermi level rises through the gap, the defect's charge goes from +1 to 0. (+1/0) isn't settled: at a charge of 0, the study in r²SCAN, with self-interaction taken out, traps its electron, and the hybrid binds it less than that study does, and by under 0.6 eV if at all, on a structure from that study. It isn't known whether the defect can turn negative.", "Counting from the valence-band top, the study from r²SCAN's energies, in the same gap, has (+1/0) at 4.33 eV. That study's energy at a charge of 0 isn't plain r²SCAN's, whose self-interaction tends to spread a carrier. The trapped electron's energy is taken from its orbital, as calculated in the same structure without that carrier. Not all of that study's levels are settled.", "At a charge of +1, it has 2 Ge at 2.12 Å, 2 Ca at 2.33 Å and 3 O at 2.37 to 2.49 Å, where O had 2 Ge at 1.87 Å, 2 Ca at 2.38 Å and 3 O at 2.38 to 2.55 Å.", "With self-interaction taken out, the study in r²SCAN traps an electron 0.55 eV from the conduction-band bottom, at a charge of 0. Methods can differ by half an eV or more on such a carrier, even on one structure.", "At a charge of −1 the extra electrons spread widely from each of the search's usual starting structures that settled in PBEsol, whose conduction band lies too low. So three distorted starting structures were relaxed again at a k-point where that band lies 0.62 eV higher. The lowest structure that kept those electrons localised was relaxed in r²SCAN at the usual k-point, and kept them there too.", "These further numbers aren't settled. A state at a charge of 0 isn't counted, since a carrier is bound less than in r²SCAN with its self-interaction taken out. If it is counted, then by HSE06's own states, at +1 and 0, (+1/0) lies 0.13 eV inside the conduction band.", "No starting structure put a second electron into the first one's distortion, so a state with two may lie lower than any here, which would deepen its level or add one.", "HSE06 often makes so wide a gap too narrow, by a few tenths of an eV or, in the widest, by over 2 eV, so levels may lie further from one edge or both than is given, and one just inside the true gap may be missed."]}, "run_times": {"this_property": ["Our DFT code, r²SCAN single point (32 atoms, 24 k-points): 15 s on 4 vCPUs (AMD EPYC).", "Our DFT code, HSE06 single point with band energies (32 atoms, 16 k-points, bands at 1 k-point): 75 s on 16 vCPUs (AMD EPYC).", "Our DFT code, r²SCAN single point with band energies (32 atoms, 60 k-points, bands at 4 k-points): 20 s on 4 vCPUs (AMD EPYC).", "Our DFT code, r²SCAN DFPT Γ-point phonons, permittivity and Born charges with their ground state (32 atoms, 24 k-points, further k-points of its own for the field's response): 90 s on 16 vCPUs (AMD EPYC).", "pydefect, finite-size charge corrections, 14 runs: 2 to 3 s each on 4 vCPUs, summing to 34 s.", "Its runs, timed or not, include those on the perfect crystal, and the semilocal search for the defect's structures."]}}